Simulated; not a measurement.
{"formula": "NiInPaS3", "space_group": "Cmcm", "property": "refractive index and optical absorption", "method": {"name": "r²SCAN by independent particles, moved to HSE06's gap, without excitons, local fields, phonons or spin–orbit coupling", "program": "dft", "known_error": "In our tests on 54 crystals with direct gaps over 1.2 eV, it missed the refractive index measured below the gap by 3% on average, while Abbe numbers were about a quarter too high, and absorption near the edge was often only half the measured."}, "notes": ["The onsets share the error of HSE06's gap. In our three tests on gaps that end in an empty f level, HSE06 without spin–orbit coupling lay 0 to 1.1 eV above the measured optical gap.", "The remaining notes are on the crystal's structure and ground state.", "Few compounds of Pa have been made, so a missing competing phase is likelier than usual.", "With spin–orbit coupling a gap in r²SCAN is usually too narrow, so it needn't be nearer the real one than the gap without."], "caution": "Some of these results are doubtful; see the notes after them.", "values": {"refractive_index_at_long_wavelengths": 3.24, "electronic_permittivity": 10.5, "refractive_index_at_589_nm": 3.83, "refractive_index_at_589_nm_by_polarisation": {"along a": 3.66, "along b": 3.27, "along c": 4.48}, "birefringence_at_long_wavelengths": 0.63, "birefringence_at_589_nm": 1.212, "abbe_number": null, "onset_of_direct_absorption_at_1_per_μm_eV": 1.4, "onset_above_band_gap_eV": 0.19, "onset_of_direct_absorption_at_10_per_μm_eV": 1.71, "direct_absorption_at_589_nm_per_μm": 27, "efficiency_of_an_ideal_solar_cell_0.5_μm_thick_by_direct_absorption_percent": 28.1}, "structure": {"cell": {"a": 3.85, "b": 14.111, "c": 10.045}, "sites": [["Ni", "4c", 0, 0.4703, 0.25], ["In", "4c", 0, 0.7474, 0.25], ["Pa", "4a", 0, 0, 0], ["S", "4c", 0, 0.0603, 0.25], ["S", "8f", 0, 0.3761, 0.0688]], "relaxed_in": "r²SCAN", "starting_structure": "a calculated one from the Alexandria database"}, "ground_state": {"method": "r²SCAN", "program": "dft", "energy_above_hull_meV_per_atom": 36, "magnetic_order": "none"}, "notes_on_the_results": {"notes": ["Every transition is moved up by 0.69 eV, which makes the least direct gap 1.32 eV, as in HSE06. The band gap in HSE06 is 1.21 eV, and without phonons nothing is absorbed between the two.", "The transition across r²SCAN's least direct gap, at Γ, is forbidden or nearly so: its Kane energy 2|p|²/m is under 0.01 eV. The first transition at that point whose mean Kane energy is 1 eV or more lies 2.45 eV higher.", "Some polarisation reaches 1 per μm at 1.38 eV, and at 1.67 eV all of them do, a spread of 0.29 eV. By axis, it is first reached at 1.38 eV along a, 1.67 eV along b and 1.52 eV along c.", "Up to 8 eV, the mean ε₂, smoothed by 0.1 eV, has peaks of 10 at 2.2 eV, 7.9 at 3.9 eV, 12 at 5.7 eV and 7.5 at 6.9 eV.", "Light of 589 nm lies above the direct gap, so the index there is the real part of a complex one, which we haven't tested and which can change fast with the wavelength. The mean index doesn't rise from 656 nm to 486, where it is 4.02 and 2.96, so it has no Abbe number.", "Sunlight (AM1.5G) offers 39.4 mA/cm² above the band gap of 1.21 eV, of which a film 500 nm thick on a mirror, with no reflection at its front, absorbs 33.4 by direct transitions. With only the radiative loss of a perfect absorber with that gap, a film's efficiency would be 28.1%. That is as uncertain as the absorption near the edge.", "The shift exceeds the gap that it corrects, so the strength of the absorption near the edge is uncertain. If p, d or f levels of Pa form a band edge, spin–orbit coupling mixes them, which can brighten a weak or forbidden transition, though not one that parity forbids, and can shrink the spread between polarisations. r²SCAN misplaces the f levels of Pa, so the transitions from or to them are unreliable.", "Spin–orbit coupling, which is left out, narrows the least direct gap by 0.08 eV, and may move the onsets by as much.", "The remaining notes are on the crystal's structure and ground state.", "At its size, the gap in r²SCAN is typically 20 to 40% too narrow, by our tests, and can be under half the real one."]}, "run_times": {"this_property": ["HSE06 single point with band energies (12 atoms, 81 k-points, bands at 8 k-points): 7.7 min on 16 vCPUs (Intel Xeon).", "r²SCAN single point with independent-particle optics (12 atoms, 120 k-points, 60-point k-mesh for the optics, 148 bands, k·p interpolation between the k-points): 2.1 min on 4 vCPUs (Intel Xeon).", "r²SCAN single point with independent-particle optics (12 atoms, 120 k-points, 1 k-point for the optics, 52 empty bands): 70 s on 4 vCPUs (Intel Xeon).", "Together these used 2.3 vCPU-hours."]}}